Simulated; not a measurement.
{"formula": "Nb2Co3Si", "space_group": "P6_3/mmc", "property": "electron–phonon coupling and superconductivity", "method": {"name": "An attempt at harmonic phonons and their coupling to the electrons by linear response in r²SCAN, without spin–orbit coupling, and then at the isotropic Eliashberg equations, with an assumed μ* of 0.13, the conventional value (arXiv:cond-mat/9604124), which we take at the phonons' root mean square energy", "program": "dft", "known_error": "In our tests on 39 superconductors it gave 0.3 to 5.5 times the measured transition temperature, and typically 1.3 times, on 20 its λ was typically 1.5 times the value inferred from experiment, and a few metals that hardly superconduct, or don't, got transitions of up to 12 K."}, "notes": ["Spin fluctuations are left out, and if they are strong here they would lower the transition, or remove it.", "The remaining notes are on the crystal's structure and ground state.", "r²SCAN puts the magnetic metals Cr, Fe and Co too low in energy beside many of their compounds, so one that has been made can seem unstable, most of all where that element is among its competing phases."], "caution": "Some of these results are doubtful; see the notes after them.", "structure": {"cell": {"a": 4.823, "c": 7.507}, "sites": [["Nb", "4f", "1/3", "2/3", 0.0602], ["Co", "6h", 0.8305, 0.661, 0.25], ["Si", "2a", 0, 0, 0]], "relaxed_in": "r²SCAN", "starting_structure": "a calculated one from the Materials Project"}, "values": {"electron_phonon_coupling_lambda": null, "superconducting_temperature_K": null}, "ground_state": {"method": "r²SCAN", "program": "dft", "energy_above_hull_meV_per_atom": 32, "magnetic_order": "antiferromagnetic", "kind_of_order_is_decided_in_this_method": false}, "notes_on_the_results": {"notes": ["No value is given. The ground state has moments, which a run in PBEsol didn't keep, and this calculation is of the crystal without them.", "The run's numbers follow all the same. They may be far off.", "The DFT code relaxed the crystal again in r²SCAN, where its volume is 0.3% smaller. Linear response gave its harmonic phonons and their coupling to the electrons, on a mesh that stands for a supercell 14 Å wide. The electrons' smearing of 0.4 eV, with which the phonons were calculated, can hide a weak charge-density wave. For the sums over the Fermi surface, the phonons and their coupling were interpolated onto a much denser mesh.", "Coupling: λ = 1.07, with 1.10 states per eV per atom at r²SCAN's Fermi level. The density of states is averaged over much less than 0.1 eV, and a mean over that range differs from it. The phonons that couple have a logarithmic mean of 14.5 meV and a root mean square of 18.1 meV, so λ⟨ω²⟩ = 353 meV². That product goes inversely as the mass of the atoms that move, so it weighs light atoms most, and compares the strength of scattering only between crystals of like masses. The highest phonon is 55.7 meV.", "Phonons under 14.7 meV give half of λ. By wavevector, the 47% of the zone that couples most strongly gives half. The three lowest of the 36 branches give 39%. By the atoms that move, Nb gives 0.70, Co gives 0.32 and Si gives 0.05.", "Transition: the isotropic Eliashberg equations give 11.2 K with an assumed repulsion of μ* = 0.13 at the phonons' root mean square energy, 13.2 K with 0.10 and 9.3 K with 0.16. McMillan's formula gives 11.3 K, and Allen and Dynes's 12.1 K.", "The anisotropic equations, which let the gap vary over the Fermi surface as it can in a clean crystal, and follow the density of states away from the Fermi level, give 11.4 K. At a quarter of that temperature, the middle 90% of the states at the Fermi level have gaps of 1.51 to 2.33 meV, a spread of 43% of their mean.", "The coupling makes the electrons 1 + λ = 2.07 times as heavy, and with that their heat capacity over the temperature is γ = 32.31 mJ/(mol K²) per formula unit. The bands alone give a plasma energy of E = 3.0 eV and a Fermi speed of v = 0.20 × 10⁶ m/s, in the mean over directions. Without defects, the London penetration depth is then ħc√(1 + λ)/E = 93 nm. Mitrović's fit gives a superconducting gap of Δ = 1.89 meV for the isotropic transition, and so a coherence length of ħv/(πΔ(1 + λ)) = 10.8 nm.", "With an eighth of the points on the mesh for the Fermi surface, λ comes out 3% lower, and the transition 0.5 K lower. The full mesh's density of states is within 3% of the converged one. The phonons' own mesh wasn't refined. At q = (0.5, 0, 0) and q = (0.5, 0, 0.5) in the reciprocal axes of the cell that is given, where a distortion would double the primitive cell, the phonons are merely interpolated, so an instability there could be missed.", "The remaining notes are on the crystal's structure and ground state.", "The magnetic order is undecided, since the lowest states are too close to rank with confidence. DFT often gives a metal weak moments that the real one lacks, so this one's may not be real."]}, "run_times": {"this_property": ["r²SCAN single point, 2 runs (12 atoms): 9 s (75 k-points) and 26 s (700 k-points) on 4 vCPUs (Intel Xeon).", "r²SCAN relaxation (12 atoms, 320 k-points, 5 steps): 10 s on 16 vCPUs (Intel Xeon).", "r²SCAN DFPT electron–phonon coupling with its ground state, Boltzmann resistivity and Eliashberg equations (12 atoms, 144 k-points, 18-point q-mesh, 3,888-point fine k- and q-mesh): 22 min on 60 vCPUs (Intel Xeon).", "Together these used 22 vCPU-hours."]}}